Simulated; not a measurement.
{"formula": "C20H11Cl2F3N4", "space_group": "P-1", "property": "relaxed structure and formation energy", "method": {"name": "r²SCAN+rVV10", "program": "dft", "known_error": "On molecular and organic crystals with hydrogen in our tests, none with a Hubbard U, it put 14 formation energies 0.1 eV per atom below their measured enthalpies, and made volumes 5% too small, on average. Its competing phases and elements may have used any of our builds. Put on one zero, their energies agreed within 0.13 meV per atom in nine of ten, but about one magnetic run in fifty ended in another state."}, "notes": ["The hull is built from a list of measured and predicted phases of these elements, in the same method. Most of those were relaxed by a learned potential and then loosely by DFT, which in a few left the potential's cell as it was.", "The formation energy leaves out zero-point energy, which matters with so much hydrogen.", "The cohesive energy is relative to free atoms, and not to free molecules.", "An organic compound can lie far above the hull and still keep, since its bonds change only over high barriers.", "The groups are judged by their atoms' distances, and leave out bonds to metals.", "A label such as C1 counts that element's sites, in the structure's order.", "The formation energy is relative to graphite, H₂ molecules, N₂ molecules, Cl₂ molecules and F₂ molecules.", "Our list of phases has no other structure of this formula, so none was compared.", "In a crystal of molecules, the gap in r²SCAN+rVV10 was typically 35 to 45% narrower than by G₀W₀ in our tests."], "structure": {"cell": {"a": 7.315, "b": 9.392, "c": 13.695, "alpha": 85.44, "beta": 87.66, "gamma": 82.59}, "sites": [["C", "2i", 0.009, 0.2087, 0.2409], ["C", "2i", 0.0801, 0.9169, 0.7492], ["C", "2i", 0.0851, 0.0177, 0.8191], ["C", "2i", 0.1789, 0.1242, 0.7713], ["C", "2i", 0.2016, 0.2663, 0.5464], ["C", "2i", 0.2024, 0.2939, 0.8799], ["C", "2i", 0.2294, 0.4698, 0.9963], ["C", "2i", 0.2437, 0.4309, 0.9029], ["C", "2i", 0.2616, 0.62, 0.1313], ["C", "2i", 0.278, 0.3436, 0.4683], ["C", "2i", 0.2698, 0.6041, 0.03], ["C", "2i", 0.3085, 0.1582, 0.6022], ["C", "2i", 0.3017, 0.7457, 0.1675], ["C", "2i", 0.3178, 0.7188, 0.9661], ["C", "2i", 0.3493, 0.8584, 0.1035], ["C", "2i", 0.3568, 0.8446, 1.0028], ["C", "2i", 0.4654, 0.3131, 0.4472], ["C", "2i", 0.424, 0.793, 0.4984], ["C", "2i", 0.4966, 0.1307, 0.5794], ["C", "2i", 0.4518, 0.6057, 0.6389], ["H", "2i", 0.0245, 0.0152, 0.8919], ["H", "2i", 0.1531, 0.2234, 0.9405], ["H", "2i", 0.1852, 0.3931, 0.0534], ["H", "2i", 0.1918, 0.4248, 0.4249], ["H", "2i", 0.2233, 0.532, 0.1808], ["H", "2i", 0.289, 0.5006, 0.8423], ["H", "2i", 0.2958, 0.7564, 0.2458], ["H", "2i", 0.2795, 0.8188, 0.5175], ["H", "2i", 0.3251, 0.7095, 0.8876], ["H", "2i", 0.3793, 0.9569, 0.1324], ["H", "2i", 0.3923, 0.9327, 0.9525], ["N", "2i", 0.087, 0.3088, 0.2314], ["N", "2i", 0.1645, 0.9539, 0.6637], ["N", "2i", 0.2242, 0.0788, 0.6794], ["N", "2i", 0.2244, 0.2542, 0.7913], ["Cl", "2i", 0.0293, 0.6963, 0.4237], ["Cl", "2i", 0.3679, 1.0003, 0.3514], ["F", "2i", 0.2723, 0.5969, 0.6283], ["F", "2i", 0.4619, 0.5297, 0.3473], ["F", "2i", 0.4657, 0.669, 0.7231]], "relaxed_in": "r²SCAN+rVV10", "before_relaxation": {"source": "a measured one from the Crystallography Open Database", "space_group": "P-1", "cell": {"a": 7.708, "b": 9.503, "c": 14.016, "alpha": 86.06, "beta": 84.31, "gamma": 81.41}, "sites": [["C", "2i", 0.0143, 0.1957, 0.2408], ["C", "2i", 0.0725, 0.9288, 0.7474], ["C", "2i", 0.0849, 0.0247, 0.8155], ["C", "2i", 0.1737, 0.128, 0.7681], ["C", "2i", 0.189, 0.2594, 0.5408], ["C", "2i", 0.2025, 0.2948, 0.8741], ["C", "2i", 0.2309, 0.467, 0.9895], ["C", "2i", 0.2468, 0.4265, 0.9], ["C", "2i", 0.2618, 0.6159, 0.1221], ["C", "2i", 0.2649, 0.3336, 0.4638], ["C", "2i", 0.2718, 0.5987, 0.0239], ["C", "2i", 0.2913, 0.1625, 0.5979], ["C", "2i", 0.3019, 0.7374, 0.157], ["C", "2i", 0.3216, 0.7094, 0.9628], ["C", "2i", 0.352, 0.8456, 0.096], ["C", "2i", 0.3603, 0.8314, 0.9986], ["C", "2i", 0.4451, 0.3109, 0.4448], ["C", "2i", 0.4494, 0.7851, 0.4991], ["C", "2i", 0.4719, 0.1419, 0.5778], ["C", "2i", 0.4724, 0.6099, 0.6392], ["H", "2i", 0.042, 0.0204, 0.8798], ["H", "2i", 0.1559, 0.2351, 0.9221], ["H", "2i", 0.1882, 0.4034, 0.0362], ["H", "2i", 0.1955, 0.3979, 0.4254], ["H", "2i", 0.2274, 0.5438, 0.1649], ["H", "2i", 0.2892, 0.4875, 0.8514], ["H", "2i", 0.295, 0.7463, 0.223], ["H", "2i", 0.3277, 0.8001, 0.5129], ["H", "2i", 0.329, 0.7012, 0.8967], ["H", "2i", 0.3799, 0.9274, 0.12], ["H", "2i", 0.3925, 0.905, 0.9565], ["N", "2i", 0.0866, 0.2916, 0.2287], ["N", "2i", 0.1482, 0.9641, 0.661], ["N", "2i", 0.2094, 0.0861, 0.6762], ["N", "2i", 0.2239, 0.2551, 0.7883], ["Cl", "2i", 0.0365, 0.7098, 0.432], ["Cl", "2i", 0.397, 0.9776, 0.351], ["F", "2i", 0.3084, 0.5943, 0.6291], ["F", "2i", 0.4424, 0.5195, 0.3459], ["F", "2i", 0.4654, 0.6747, 0.7189]]}}, "values": {"formation_energy_eV_per_atom": -0.107, "energy_above_hull_meV_per_atom": 364, "cohesive_energy_eV_per_atom": 5.22, "band_gap_eV": 2.14, "gap_is_direct": true, "least_direct_gap_eV": 2.14, "density_g_per_cm3": 1.55, "volume_Å3_per_atom": 11.62, "magnetic_order": "none", "covalent_groups_of_non_metals_per_formula_unit": {"C20H11Cl2F3N4": 1}, "dimensions_of_bonding": 0, "is_polar": false, "nearest_neighbours_Å": {"C–H": 1.08, "C–N": 1.16, "C–F": 1.34, "N–N": 1.34, "C–C": 1.35, "C–Cl": 1.72}, "neighbours": {"C1": "1 N at 1.16 Å and 1 C at 1.41 Å (N–C–C 178°)", "C2 and C12": "1 N at 1.34 to 1.41 Å and 2 C at 1.39 to 1.41 Å", "C3, C7, C8, C9, C10, C13, C14, C15, C16 and C18": "1 H at 1.08 to 1.09 Å and 2 C at 1.35 to 1.45 Å (C–C–C 104 to 127°)", "C4": "2 N at 1.36 and 1.38 Å and 1 C at 1.39 Å", "C5 and C19": "2 C at 1.38 to 1.39 Å (121° apart) and 1 Cl at 1.72 Å", "C6": "1 H at 1.10 Å, 1 N at 1.29 Å and 1 C at 1.42 Å (N–C–C 121°)", "C11 and C17": "3 C at 1.39 to 1.50 Å", "C20": "3 F (1 at 1.34 and 2 at 1.35 Å) and 1 C at 1.50 Å", "H1, H2, H3, H4, H5, H6, H7, H8, H9, H10 and H11": "1 C at 1.08 to 1.10 Å", "N1": "1 C at 1.16 Å", "N2": "1 N at 1.34 Å and 1 C at 1.34 Å (N–N–C 103°)", "N3": "1 N at 1.34 Å and 2 C at 1.38 and 1.41 Å", "N4": "2 C at 1.29 and 1.36 Å (119° apart)", "Cl1 and Cl2": "1 C at 1.72 Å", "F1, F2 and F3": "1 C at 1.34 to 1.35 Å"}, "lowest_mixture_of_other_formulas": [{"formula": "C", "share_of_atoms": 0.492}, {"formula": "NH4Cl", "space_group": "P-43m", "share_of_atoms": 0.3, "formation_energy_eV_per_atom": -0.706, "structure_is_from": "the Materials Project"}, {"formula": "NH4(HF)3F", "space_group": "R3c", "share_of_atoms": 0.129, "formation_energy_eV_per_atom": -1.365, "structure_is_from": "the Materials Project"}, {"formula": "CF4", "space_group": "C2/c", "share_of_atoms": 0.04, "formation_energy_eV_per_atom": -2.036, "structure_is_from": "the Materials Project"}, {"formula": "N2", "space_group": "P4_2/mnm", "share_of_atoms": 0.039, "formation_energy_eV_per_atom": -0.047, "structure_is_from": "the Materials Project"}], "energy_above_that_mixture_meV_per_atom": 364}, "measured": ["Measured at 298 K: a = 7.708 Å, b = 9.503 Å, c = 14.016 Å, α = 86.06°, β = 84.31° and γ = 81.41° (Li et al., Acta Crystallographica E, 2006; COD 2209331). The relaxed volume is 7.8% smaller. In the measured cell, the relaxed fractional coordinates put every atom but H within 0.29 Å of its measured place, and every H within 0.39 Å. A measured place of H is often rough, above all where it was found with X-rays, which hardly see H and put it too near the atom that it is bonded to. One C atom's 3 nearest F in the measured crystal lie at a mean of 1.31 Å, and in the relaxed one the same atoms lie at a mean of 1.35 Å. One C atom's nearest N in the measured crystal lies at 1.13 Å, and in the relaxed one those two lie 1.16 Å apart. Either the calculation or the measurement may be at fault, since published coordinates are often much less sure than the cell."], "notes_on_the_results": {"notes": ["DFT reaches this structure both by itself and after a learned potential has taken the relaxation's first steps. No distortion of lower symmetry was looked for, except any that an order of spins or orbitals brings, so the crystal may be unstable against one.", "Its volume ends 8% smaller than in the measured structure from which it began. The calculation leaves out thermal and zero-point expansion.", "The strongest bonds, judged by their lengths, form separate C₂₀H₁₁N₄Cl₂F₃ groups, and the shortest contact between those is H–H at 2.31 Å. Between atoms other than H it is C–F at 3.17 Å.", "No moments survive from a start with parallel spins.", "The band gap is direct, at the zone-boundary point k = (0.5, 0.5, 0.5). The conduction bands are as low at the zone-boundary point k = (0.5, 0.5, 0), to within 0.01 eV. Here k is in the reciprocal axes of the conventional cell."]}, "run_times": {"relaxation_and_ground_state": ["The learned potential PET-MAD, first guess at the structure, which DFT may not use (80 atoms): 63 s on 4 vCPUs (AMD EPYC).", "r²SCAN+rVV10 single point, 2 runs (80 atoms, 12 k-points, spin-polarised): 22 s each on 16 vCPUs (Intel Xeon).", "r²SCAN+rVV10 relaxation, 5 runs (80 atoms): from 10 s (8 k-points, 2 steps) to 98 s (12 k-points, 17 steps) on 16 vCPUs (Intel Xeon), summing to 3.9 min.", "r²SCAN+rVV10 single point with band energies, 3 runs (80 atoms, 12 k-points): from 18 s (bands at 15 k-points) to 37 s (bands at 45 k-points) on 16 vCPUs, summing to 84 s.", "Together these used 1.7 vCPU-hours."]}}